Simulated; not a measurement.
{"material": "amorphous Si₇₇N₁₃H₁₀ at 2.228 g/cm³", "family": "covalent amorphous films", "design": {"base": "Si", "second": "N", "second_percent": 13, "third": "H", "third_percent": 10, "fourth": null, "fourth_percent": 0, "packing": 93}, "nominal_atomic_percent": {"H": 10.0, "N": 13.0, "Si": 77.0}, "method": "One cell of this glass, which learned potentials quenched from the melt and DFT then relaxed. One cell's values scatter about the glass's. Springs hindered gas molecules from forming while it was hot, and where there is Si they also hinder any O from bonding to C or H. The density is an input. So fast a quench leaves far more dangling bonds than a real film has, and the composition may really crystallise or unmix. VASP then calculated the cells in r²SCAN+rVV10 at one k-point, without spin. A cell counts as relaxed if no force is over 0.15 eV/Å. A learned potential proposes how the ions follow a strain or a field, and directions in which it slides are pinned. That can leave one cell's modulus a fifth too high. The moduli are Voigt's averages, an upper bound. Neighbours are counted within 0.4 Å of the sum of their covalent radii but not across four-membered rings, and their means are over the atoms other than hydrogen. The mean bond length averages each kind of bond's median, and leaves out bonds to hydrogen. The formation energy is from the elements' crystals and molecules, whose runs had their own cutoff and k-meshes, with no correction. The electrons' responses are plain r²SCAN's. The spectrum is of independent electrons on a finer mesh, with the empty bands raised by HSE06's shift. The index is at 633 nm, from ε∞ in a finite field, with that spectrum's dispersion. A defect's absorption can pull a cell's index below √ε∞.", "check_against_measurements": {"summary": "Against measurements on deposited films, at their measured densities, this method's mean error, and its root-mean-square error in a change, were: Young's modulus 15% high and 31% (9 cases, and 4 with no value); index 31% high and 76% (10 cases, and 7 with no value); dielectric constant κ 4% low and 23% (13 cases, and 1 with no value). Over amorphous materials of all sorts, they were 1% high and 2% for 50 bond lengths, and 1% high and 13% for 53 coordination numbers. The index did no better than predicting no change. No formation energy or thermal conductivity was compared.", "properties": {"Young's modulus": {"bar": "missed, with an error in a change of 31%, against a bar of 22% and 143% for predicting no change", "least_change_taken_as_resolved": "37%"}, "dielectric constant κ": {"bar": "missed, with an error in a change of 23%, against a bar of 15% and 40% for predicting no change", "least_change_taken_as_resolved": "27%"}, "mean bond length": {"bar": "missed, with an error in a change of 2.7% among films, against a bar of 2% and 22% for predicting no change", "least_change_taken_as_resolved": "4%"}, "mean coordination number": {"bar": "missed, with an error in a change of 13% (15% among films), against a bar of 10% and 69% for predicting no change", "least_change_taken_as_resolved": "17%"}}, "failed": {"refractive index": "an error in a change of 76%, against a bar of 3.5% and 18% for predicting no change"}}, "atoms_in_the_cell": {"H": 11, "N": 15, "Si": 85}, "density_g_per_cm3": 2.228, "youngs_modulus_gpa": 113.239, "mean_coordination": 3.83, "mean_bond_length_angstrom": 2.234, "formation_energy_ev_per_atom": 0.005, "pressure_gpa": -2.246, "bulk_modulus_gpa": 70.425, "shear_modulus_gpa": 45.957, "failures": [], "structure_from_the_learned_potential": {"cubic_cell_side_angstrom": 12.481, "positions_angstrom": {"H": [[9.674, 10.338, 10.065], [10.696, 12.003, 10.487], [9.987, 9.637, 12.129], [0.137, 10.075, 11.655], [8.287, 4.248, 3.017], [7.175, 9.746, 11.636], [2.571, 9.305, 10.277], [10.934, 9.858, 1.816], [7.923, 4.799, 5.086], [5.028, 10.0, 10.507], [10.973, 9.235, 4.192]], "N": [[12.12, 3.289, 1.861], [1.406, 6.949, 10.663], [7.927, 12.216, 7.394], [6.264, 7.716, 10.273], [2.175, 6.828, 3.386], [7.235, 10.149, 9.094], [3.529, 9.53, 7.889], [5.224, 11.706, 7.755], [7.716, 9.994, 5.407], [9.607, 9.907, 7.506], [8.986, 7.911, 9.532], [3.925, 7.688, 11.982], [1.626, 7.772, 7.136], [3.658, 6.996, 9.273], [2.714, 4.412, 9.878]], "Si": [[4.012, 12.457, 8.8], [2.357, 8.232, 11.396], [11.128, 4.215, 0.717], [12.035, 4.384, 10.877], [1.282, 2.194, 6.129], [2.246, 5.998, 9.47], [2.762, 0.147, 0.101], [4.713, 4.052, 6.592], [4.603, 8.02, 1.129], [6.968, 5.621, 7.854], [10.787, 8.619, 7.178], [5.156, 12.174, 0.079], [3.75, 3.523, 8.754], [10.695, 7.435, 9.262], [9.748, 10.219, 0.995], [8.771, 10.987, 6.41], [5.987, 6.428, 2.381], [3.452, 8.032, 3.219], [1.066, 6.105, 7.473], [8.876, 2.878, 3.025], [5.651, 2.895, 9.954], [7.944, 9.059, 1.899], [11.151, 6.141, 3.967], [10.272, 2.005, 8.029], [2.423, 5.082, 3.547], [5.991, 0.992, 3.743], [6.602, 3.233, 7.859], [3.326, 7.807, 7.715], [4.796, 10.24, 7.071], [2.676, 1.667, 7.929], [4.756, 3.419, 0.833], [9.212, 3.347, 12.025], [11.199, 2.656, 3.223], [8.171, 1.451, 4.748], [0.52, 7.287, 3.048], [10.412, 4.073, 6.947], [1.886, 11.039, 1.596], [2.367, 10.818, 8.896], [5.257, 11.195, 3.444], [1.232, 12.215, 10.786], [4.634, 4.506, 2.912], [9.991, 0.063, 0.937], [8.613, 5.415, 6.259], [5.994, 9.816, 5.129], [11.695, 4.12, 5.0], [6.383, 9.426, 10.429], [6.766, 11.758, 8.579], [5.081, 6.446, 6.514], [1.367, 3.241, 2.256], [11.421, 0.394, 11.459], [1.672, 3.395, 10.848], [12.473, 9.293, 4.138], [8.102, 8.639, 4.328], [5.637, 7.549, 4.472], [0.405, 11.447, 3.301], [10.069, 0.001, 5.101], [10.316, 6.218, 1.781], [11.832, 0.743, 6.709], [10.712, 2.431, 10.365], [0.867, 9.38, 0.282], [5.692, 0.553, 10.365], [8.895, 9.603, 9.06], [7.893, 5.366, 11.752], [7.69, 6.778, 9.831], [0.531, 9.057, 6.463], [3.099, 10.381, 3.5], [12.09, 7.5, 0.876], [4.49, 2.728, 4.528], [5.842, 10.125, 1.396], [12.206, 6.763, 11.117], [8.329, 1.774, 1.028], [11.513, 5.377, 8.529], [2.325, 1.762, 4.089], [2.014, 11.977, 4.865], [1.414, 4.52, 5.71], [2.615, 2.546, 0.388], [4.782, 6.889, 10.64], [6.033, 1.456, 1.379], [0.991, 11.356, 6.988], [5.641, 4.698, 11.483], [11.052, 0.302, 3.026], [8.156, 1.501, 7.102], [9.736, 7.296, 5.443], [8.077, 6.722, 1.269], [0.986, 1.627, 9.504]]}}, "structure_relaxed_by_dft": {"cubic_cell_side_angstrom": 12.481, "positions_angstrom": {"H": [[9.65, 10.372, 10.087], [10.685, 12.008, 10.483], [9.971, 9.635, 12.111], [0.121, 10.099, 11.674], [8.285, 4.245, 3.025], [7.147, 9.736, 11.645], [2.589, 9.279, 10.303], [10.96, 9.864, 1.782], [7.821, 4.904, 5.057], [5.012, 9.998, 10.495], [10.961, 9.25, 4.183]], "N": [[12.139, 3.259, 1.91], [1.381, 6.922, 10.652], [7.942, 12.218, 7.408], [6.247, 7.696, 10.277], [2.176, 6.817, 3.399], [7.227, 10.125, 9.085], [3.548, 9.525, 7.897], [5.249, 11.693, 7.751], [7.76, 10.004, 5.394], [9.617, 9.912, 7.512], [8.976, 7.92, 9.538], [3.901, 7.652, 11.987], [1.651, 7.805, 7.099], [3.64, 6.975, 9.28], [2.651, 4.389, 9.819]], "Si": [[4.028, 12.478, 8.78], [2.336, 8.205, 11.377], [11.198, 4.223, 0.751], [12.024, 4.351, 10.96], [1.329, 2.186, 6.134], [2.196, 5.99, 9.425], [2.776, 0.129, 0.115], [4.696, 4.035, 6.593], [4.583, 7.998, 1.126], [6.967, 5.64, 7.858], [10.82, 8.623, 7.241], [5.166, 12.167, 0.085], [3.777, 3.545, 8.759], [10.699, 7.462, 9.31], [9.759, 10.231, 0.978], [8.805, 11.004, 6.412], [5.989, 6.402, 2.385], [3.463, 8.008, 3.245], [1.06, 6.145, 7.4], [8.885, 2.879, 3.055], [5.673, 2.911, 9.958], [7.958, 9.066, 1.898], [11.158, 6.139, 3.997], [10.228, 2.037, 8.053], [2.426, 5.062, 3.553], [5.977, 0.969, 3.757], [6.585, 3.256, 7.851], [3.339, 7.805, 7.716], [4.834, 10.214, 7.098], [2.79, 1.688, 7.875], [4.747, 3.404, 0.828], [9.23, 3.387, 12.084], [11.202, 2.64, 3.267], [8.144, 1.452, 4.761], [0.515, 7.275, 3.075], [10.367, 4.087, 6.912], [1.878, 11.014, 1.588], [2.347, 10.887, 8.881], [5.232, 11.178, 3.447], [1.25, 12.25, 10.774], [4.631, 4.48, 2.922], [10.016, 0.08, 0.937], [8.581, 5.444, 6.229], [6.042, 9.818, 5.126], [11.68, 4.108, 5.008], [6.367, 9.405, 10.422], [6.784, 11.752, 8.59], [5.059, 6.431, 6.513], [1.394, 3.216, 2.243], [11.429, 0.422, 11.432], [1.633, 3.321, 10.781], [12.468, 9.286, 4.129], [8.189, 8.64, 4.337], [5.631, 7.542, 4.469], [0.396, 11.442, 3.296], [10.07, 0.029, 5.117], [10.306, 6.206, 1.822], [11.842, 0.811, 6.776], [10.681, 2.479, 10.375], [0.858, 9.364, 0.28], [5.683, 0.562, 10.367], [8.902, 9.615, 9.069], [7.906, 5.383, 11.767], [7.691, 6.776, 9.832], [0.541, 9.079, 6.454], [3.066, 10.355, 3.509], [12.129, 7.449, 0.898], [4.465, 2.706, 4.53], [5.843, 10.106, 1.393], [12.186, 6.707, 11.137], [8.334, 1.782, 1.048], [11.504, 5.489, 8.354], [2.298, 1.743, 4.046], [2.01, 11.98, 4.86], [1.418, 4.504, 5.708], [2.605, 2.527, 0.335], [4.765, 6.855, 10.642], [6.041, 1.452, 1.393], [0.978, 11.395, 6.97], [5.661, 4.69, 11.491], [11.05, 0.299, 3.044], [8.134, 1.525, 7.107], [9.795, 7.3, 5.509], [8.079, 6.729, 1.284], [0.956, 1.575, 9.353]]}}, "run_times": ["melt and quenches on learned NEPs in LAMMPS, and an anneal on PET-MAD-S 1.6, 6 runs (105 to 111 atoms): 3,116 to 5,513 s each on 4 vCPUs (AMD EPYC, Intel Xeon).", "r²SCAN+rVV10 relaxation in VASP, 6 runs (105 to 111 atoms): 500 to 1,012 s each on 16 vCPUs (AMD EPYC, Intel Xeon).", "r²SCAN response to a field in VASP, with no result, 2 runs: 94 to 117 s each on 16 vCPUs (AMD EPYC).", "r²SCAN+rVV10 elastic constants in VASP, 6 runs (105 to 111 atoms): 1,182 to 1,670 s each on 16 vCPUs (AMD EPYC, Intel Xeon).", "HSE06 levels in VASP, 4 runs (105 to 111 atoms): 101 to 160 s each on 16 vCPUs (AMD EPYC, Intel Xeon).", "r²SCAN optical spectrum in VASP, 4 runs (105 to 111 atoms): 386 to 1,235 s each on 16 vCPUs (AMD EPYC, Intel Xeon).", "r²SCAN response to a field in VASP, 2 runs (105 to 106 atoms): 1,189 to 2,046 s each on 16 vCPUs (AMD EPYC, Intel Xeon).", "r²SCAN+rVV10 force constants in VASP, 2 runs (105 to 106 atoms): 1,072 to 1,085 s each on 16 vCPUs (AMD EPYC)."]}